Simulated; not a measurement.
{"formula": "HfTaFe", "space_group": "I4mm", "property": "magnetic moments under pressure", "method": {"name": "r²SCAN, from cells of slightly less and more volume with the shape and atoms relaxed, at 0 K", "program": "dft", "known_error": "In our tests of r²SCAN on three strongly magnetic metals, the net moment's fall with pressure was within 12% of the measured one in two of them, but three times too small in YFe₂, and in 29 crystals whose d ln m/d ln V was 1 or more, another meta-GGA found no magnetic order in half, and typically differed by a factor of two in the rest."}, "notes": ["The values leave out spin–orbit coupling.", "The remaining notes are on the crystal's structure and ground state.", "r²SCAN puts the magnetic metals Cr, Fe and Co too low in energy beside many of their compounds, so one that has been made can seem unstable, most of all where that element is among its competing phases.", "r²SCAN can give a metal moments that are too large, or that the real one lacks, and can choose the wrong order."], "values": {"log_moment_slope_with_log_volume": 2.43, "hydrostatic_bulk_modulus_GPa": 160}, "structure": {"cell": {"a": 3.137, "c": 10.151}, "sites": [["Hf", "2a", 0, 0, 0], ["Ta", "2a", 0, 0, 0.304], ["Fe", "2a", 0, 0, 0.6647]], "relaxed_in": "r²SCAN", "starting_structure": "a calculated one from the Alexandria database"}, "ground_state": {"method": "r²SCAN", "program": "dft", "energy_above_hull_meV_per_atom": 96, "magnetic_order": "ferromagnetic"}, "notes_on_the_results": {"notes": ["With 2% less and more volume (steps of 0.02 in ln V), and the shape and atoms relaxed, in the same magnetic order, the pressure changes by +3.34 and −3.05 GPa, which is a bulk modulus of 160 GPa. Each 1% of volume changes a by 0.30% and c by 0.40%.", "The integral of the spin density's size, which is 0.78 μB per atom, changes by −4.81% when squeezed and by +4.93% when stretched, so d ln m/d ln V is 2.43. The net moment changes by −0.023 and +0.025 μB per formula unit."]}, "run_times": {"this_property": ["r²SCAN relaxation in a fixed cell, 5 runs (3 atoms, 3,969 k-points, spin-polarised): from 23 s (1 step) to 49 s (4 steps) on 16 vCPUs (Intel Xeon), summing to 2.5 min."]}}